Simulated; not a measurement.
{"material": "amorphous C₆₄H₃₆ at 1.970 g/cm³", "family": "covalent amorphous films", "design": {"base": "C", "second": "H", "second_percent": 36, "third": null, "third_percent": 0, "fourth": null, "fourth_percent": 0, "packing": 75}, "nominal_atomic_percent": {"C": 64.0, "H": 36.0}, "method": "One cell of this glass, which learned potentials quenched from the melt and DFT then relaxed. One cell's values scatter about the glass's. Springs hindered gas molecules from forming while it was hot, and where there is Si they also hinder any O from bonding to C or H. The density is an input. So fast a quench leaves far more dangling bonds than a real film has, and the composition may really crystallise or unmix. VASP then calculated the cells in r²SCAN+rVV10 at one k-point, without spin. A cell counts as relaxed if no force is over 0.15 eV/Å. A learned potential proposes how the ions follow a strain or a field, and directions in which it slides are pinned. That can leave one cell's modulus a fifth too high. The moduli are Voigt's averages, an upper bound. Neighbours are counted within 0.4 Å of the sum of their covalent radii but not across four-membered rings, and their means are over the atoms other than hydrogen. The mean bond length averages each kind of bond's median, and leaves out bonds to hydrogen. The formation energy is from the elements' crystals and molecules, whose runs had their own cutoff and k-meshes, with no correction. The electrons' responses are plain r²SCAN's. The spectrum is of independent electrons on a finer mesh, with the empty bands raised by HSE06's shift. The index is at 633 nm, from ε∞ in a finite field, with that spectrum's dispersion. A defect's absorption can pull a cell's index below √ε∞.", "check_against_measurements": {"summary": "Against measurements on deposited films, at their measured densities, this method's mean error, and its root-mean-square error in a change, were: Young's modulus 15% high and 31% (9 cases, and 4 with no value); index 31% high and 76% (10 cases, and 7 with no value); dielectric constant κ 4% low and 23% (13 cases, and 1 with no value). Over amorphous materials of all sorts, they were 1% high and 2% for 50 bond lengths, and 1% high and 13% for 53 coordination numbers. The index did no better than predicting no change. No formation energy or thermal conductivity was compared.", "properties": {"Young's modulus": {"bar": "missed, with an error in a change of 31%, against a bar of 22% and 143% for predicting no change", "least_change_taken_as_resolved": "37%"}, "dielectric constant κ": {"bar": "missed, with an error in a change of 23%, against a bar of 15% and 40% for predicting no change", "least_change_taken_as_resolved": "27%"}, "mean bond length": {"bar": "missed, with an error in a change of 2.7% among films, against a bar of 2% and 22% for predicting no change", "least_change_taken_as_resolved": "4%"}, "mean coordination number": {"bar": "missed, with an error in a change of 13% (15% among films), against a bar of 10% and 69% for predicting no change", "least_change_taken_as_resolved": "17%"}}, "failed": {"refractive index": "an error in a change of 76%, against a bar of 3.5% and 18% for predicting no change"}}, "atoms_in_the_cell": {"C": 85, "H": 48}, "density_g_per_cm3": 1.97, "youngs_modulus_gpa": 170.332, "mean_coordination": 3.294, "mean_bond_length_angstrom": 1.459, "formation_energy_ev_per_atom": 0.257, "pressure_gpa": 4.115, "bulk_modulus_gpa": 115.912, "shear_modulus_gpa": 67.857, "hse06_gap_between_levels_at_gamma_ev": 0.342, "failures": ["It gave no response to a field. Its gap in r²SCAN is under 0.25 eV, which is too narrow for a finite field."], "structure_from_the_learned_potential": {"cubic_cell_side_angstrom": 9.66, "positions_angstrom": {"C": [[7.983, 5.086, 3.854], [7.449, 2.362, 4.782], [7.744, 8.872, 0.74], [3.008, 2.855, 1.937], [6.974, 4.369, 6.542], [2.855, 5.395, 2.435], [5.941, 1.289, 6.389], [7.586, 7.583, 4.813], [7.804, 3.018, 8.612], [8.71, 1.882, 1.505], [9.085, 9.024, 0.257], [6.028, 2.797, 4.526], [7.207, 9.105, 7.572], [2.362, 7.371, 3.89], [6.87, 0.296, 0.804], [9.142, 5.845, 4.122], [4.767, 3.308, 7.974], [2.658, 1.885, 7.365], [4.642, 3.526, 9.384], [1.386, 1.713, 7.827], [2.483, 8.865, 5.724], [4.905, 8.698, 6.404], [8.039, 1.164, 4.034], [5.733, 6.004, 3.344], [7.011, 0.078, 3.748], [9.35, 0.073, 8.723], [8.521, 0.295, 5.24], [9.08, 1.305, 2.869], [4.902, 7.124, 3.395], [7.481, 5.743, 6.596], [0.903, 3.175, 5.277], [3.324, 2.336, 3.163], [3.956, 8.963, 5.266], [4.911, 7.734, 2.077], [0.96, 3.828, 4.107], [5.667, 3.011, 0.49], [3.9, 7.571, 4.348], [3.282, 5.434, 9.154], [4.336, 4.378, 7.203], [1.81, 8.636, 0.529], [7.263, 9.057, 5.12], [6.594, 5.387, 4.422], [6.924, 2.62, 0.046], [0.831, 5.26, 3.932], [3.103, 4.23, 1.661], [7.464, 1.604, 0.92], [0.42, 5.701, 0.367], [7.342, 3.244, 7.206], [3.744, 1.163, 7.847], [8.622, 6.18, 7.239], [1.042, 0.536, 8.521], [2.002, 5.915, 3.478], [4.556, 4.409, 5.741], [5.103, 1.799, 7.636], [3.496, 0.173, 8.794], [8.992, 7.113, 4.687], [6.02, 4.2, 5.299], [3.629, 6.731, 7.149], [8.676, 5.599, 0.864], [0.021, 7.123, 6.896], [6.256, 9.38, 6.428], [8.497, 1.097, 6.519], [0.644, 3.033, 7.936], [9.153, 2.9, 8.931], [4.528, 7.764, 7.385], [6.818, 6.463, 5.49], [5.59, 6.833, 9.443], [5.446, 0.251, 0.558], [8.323, 0.211, 7.695], [4.256, 0.714, 4.653], [4.701, 9.147, 9.362], [3.715, 5.485, 7.843], [0.526, 8.489, 0.962], [3.507, 1.029, 3.499], [3.648, 4.394, 0.303], [7.31, 2.019, 6.3], [1.681, 7.967, 5.122], [6.027, 5.743, 1.979], [0.365, 7.501, 5.613], [9.547, 2.562, 0.614], [5.046, 7.891, 8.757], [5.561, 6.749, 1.179], [0.57, 3.827, 6.589], [2.146, 9.515, 9.135], [5.216, 1.605, 5.148]], "H": [[7.408, 7.894, 1.035], [5.72, 1.46, 8.458], [3.36, 6.215, 1.961], [9.457, 9.434, 5.085], [7.437, 9.08, 2.997], [8.079, 4.23, 3.207], [7.055, 8.264, 8.217], [0.321, 1.78, 3.233], [3.981, 3.577, 5.339], [3.952, 8.111, 1.753], [0.567, 6.563, 9.396], [1.291, 3.266, 3.251], [0.921, 2.731, 0.886], [1.099, 5.788, 1.203], [7.228, 7.472, 3.786], [6.579, 4.89, 1.642], [0.769, 7.286, 7.668], [2.692, 6.253, 9.524], [5.495, 8.657, 2.157], [0.325, 7.905, 1.853], [1.211, 4.708, 6.696], [1.399, 3.594, 8.502], [2.171, 9.401, 6.598], [9.389, 1.689, 6.568], [1.131, 2.114, 5.246], [2.18, 8.033, 3.037], [3.987, 6.877, 5.166], [6.023, 0.359, 3.421], [2.961, 2.186, 1.085], [8.897, 5.593, 8.099], [0.723, 4.832, 9.466], [5.503, 2.909, 1.554], [9.374, 0.267, 2.686], [4.118, 5.285, 5.287], [9.244, 4.25, 6.471], [8.507, 4.617, 1.291], [2.937, 6.76, 6.338], [8.136, 3.201, 4.72], [4.906, 1.096, 0.957], [5.951, 5.981, 8.88], [5.85, 6.829, 5.828], [8.48, 6.32, 1.65], [2.844, 2.753, 6.76], [3.101, 0.241, 2.877], [3.56, 3.072, 3.909], [7.936, 5.745, 0.084], [5.767, 2.997, 3.486], [2.591, 8.087, 1.02]]}}, "structure_relaxed_by_dft": {"cubic_cell_side_angstrom": 9.66, "positions_angstrom": {"C": [[7.95, 5.087, 3.861], [7.443, 2.373, 4.781], [7.728, 8.878, 0.741], [3.015, 2.853, 1.943], [6.962, 4.374, 6.559], [2.882, 5.382, 2.492], [5.932, 1.305, 6.391], [7.554, 7.593, 4.82], [7.844, 3.018, 8.618], [8.755, 1.86, 1.487], [9.078, 9.039, 0.266], [6.024, 2.813, 4.526], [7.177, 9.129, 7.583], [2.34, 7.387, 3.891], [6.845, 0.296, 0.834], [9.114, 5.851, 4.14], [4.734, 3.302, 7.99], [2.656, 1.838, 7.288], [4.644, 3.518, 9.404], [1.388, 1.695, 7.773], [2.484, 8.857, 5.741], [4.896, 8.707, 6.412], [8.054, 1.175, 4.03], [5.712, 5.982, 3.354], [7.027, 0.09, 3.74], [9.339, 0.086, 8.728], [8.518, 0.304, 5.245], [9.114, 1.298, 2.872], [4.863, 7.088, 3.379], [7.475, 5.747, 6.61], [0.889, 3.188, 5.255], [3.303, 2.333, 3.173], [3.947, 8.96, 5.262], [4.919, 7.717, 2.069], [0.93, 3.837, 4.08], [5.679, 3.007, 0.502], [3.884, 7.578, 4.34], [3.32, 5.469, 9.2], [4.263, 4.355, 7.215], [1.801, 8.622, 0.514], [7.248, 9.074, 5.124], [6.549, 5.38, 4.451], [6.952, 2.622, 0.054], [0.808, 5.283, 3.926], [3.131, 4.238, 1.684], [7.486, 1.6, 0.919], [0.456, 5.693, 0.326], [7.357, 3.248, 7.211], [3.74, 1.141, 7.818], [8.609, 6.198, 7.263], [1.034, 0.533, 8.503], [1.984, 5.931, 3.497], [4.509, 4.377, 5.753], [5.093, 1.792, 7.635], [3.481, 0.176, 8.792], [8.96, 7.121, 4.702], [6.0, 4.205, 5.32], [3.655, 6.706, 7.138], [8.722, 5.592, 0.863], [0.022, 7.12, 6.902], [6.252, 9.396, 6.422], [8.491, 1.105, 6.528], [0.678, 3.029, 7.92], [9.191, 2.893, 8.926], [4.52, 7.77, 7.391], [6.796, 6.465, 5.507], [5.606, 6.843, 9.441], [5.436, 0.26, 0.56], [8.304, 0.223, 7.703], [4.251, 0.713, 4.646], [4.679, 9.156, 9.368], [3.714, 5.494, 7.869], [0.517, 8.487, 0.963], [3.489, 1.017, 3.5], [3.674, 4.423, 0.335], [7.303, 2.026, 6.303], [1.669, 7.973, 5.137], [6.067, 5.744, 1.985], [0.354, 7.517, 5.627], [9.584, 2.577, 0.629], [5.023, 7.886, 8.772], [5.588, 6.742, 1.183], [0.576, 3.84, 6.58], [2.133, 9.504, 9.119], [5.205, 1.619, 5.136]], "H": [[7.404, 7.886, 1.032], [5.699, 1.458, 8.464], [3.373, 6.218, 2.017], [9.46, 9.448, 5.094], [7.467, 9.077, 3.008], [8.05, 4.236, 3.199], [6.999, 8.302, 8.244], [0.349, 1.798, 3.227], [3.99, 3.496, 5.369], [3.99, 8.147, 1.723], [0.591, 6.558, 9.351], [1.214, 3.296, 3.192], [0.937, 2.825, 0.929], [1.163, 5.774, 1.145], [7.178, 7.489, 3.797], [6.607, 4.878, 1.647], [0.777, 7.277, 7.674], [2.727, 6.289, 9.571], [5.563, 8.587, 2.226], [0.312, 7.886, 1.846], [1.221, 4.723, 6.68], [1.445, 3.572, 8.487], [2.166, 9.407, 6.606], [9.384, 1.698, 6.581], [1.109, 2.121, 5.226], [2.137, 8.046, 3.036], [3.984, 6.87, 5.136], [6.052, 0.38, 3.37], [2.953, 2.183, 1.087], [8.897, 5.598, 8.115], [0.738, 4.82, 9.413], [5.533, 2.928, 1.573], [9.437, 0.257, 2.726], [4.047, 5.221, 5.251], [9.234, 4.246, 6.491], [8.578, 4.618, 1.33], [3.088, 6.645, 6.236], [8.129, 3.218, 4.71], [4.904, 1.135, 0.908], [5.982, 5.995, 8.873], [5.834, 6.84, 5.857], [8.526, 6.348, 1.622], [2.847, 2.71, 6.686], [3.09, 0.23, 2.862], [3.514, 3.067, 3.934], [7.962, 5.698, 0.089], [5.755, 3.026, 3.486], [2.587, 8.059, 0.993]]}}, "run_times": ["melt and quenches on learned NEPs in LAMMPS, and an anneal on PET-MAD-S 1.6, 6 runs (133 to 134 atoms): 7,015 to 11,927 s each on 4 vCPUs (AMD EPYC).", "r²SCAN+rVV10 relaxation in VASP, 5 runs (133 to 134 atoms): 292 to 686 s each on 16 vCPUs (AMD EPYC, Intel Xeon).", "r²SCAN response to a field in VASP, with no result, 3 runs: 65 to 3,199 s each on 16 vCPUs (AMD EPYC, Intel Xeon).", "r²SCAN+rVV10 elastic constants in VASP, 5 runs (133 to 134 atoms): 409 to 1,107 s each on 16 vCPUs (AMD EPYC).", "HSE06 levels in VASP, 4 runs (133 to 134 atoms): 63 to 361 s each on 16 vCPUs (AMD EPYC, Intel Xeon).", "r²SCAN optical spectrum in VASP, 4 runs (133 to 134 atoms): 297 to 477 s each on 16 vCPUs (AMD EPYC, Intel Xeon).", "r²SCAN response to a field in VASP (133 atoms): 1,136 s on 16 vCPUs (AMD EPYC).", "r²SCAN+rVV10 force constants in VASP (133 atoms): 583 s on 16 vCPUs (AMD EPYC)."]}